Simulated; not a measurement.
{"formula": "Cs2MnSnTe4", "space_group": "Fddd", "property": "Mössbauer parameters", "of": {"nucleus": "119Sn"}, "method": {"name": "r²SCAN+rVV10", "program": "dft", "known_error": "In our tests its isomer shifts missed 27 measured ones by 0.12 mm/s on average, and its splittings were typically a quarter off, and too large for tin(II)."}, "notes": ["The parameters are for atoms at rest. Velocities are for the γ ray of 23.87 keV. The splitting has the sign of eQVzz, for the excited level's tabulated quadrupole moment Q of −132 mb (Stone, IAEA, INDC(NDS)-0833, 2021).", "The hyperfine field rests on the calculated magnetic order, leaves out its orbital and dipolar parts, and isn't given as a value. At Sb in Pd₂MnSb it was 15% too large (Phys. Rev. C 13, OSTI 7362589).", "The isomer shift is against CaSnO₃ or SnO₂, from the density at the nucleus by a straight line that is fitted to the measured shifts of 27 sites. How well it ranks similar crystals hasn't been tested.", "Spin–orbit coupling is left out, which can move the gradients at and beside Sn and Te. In our tests it moved some heavy elements' by next to nothing, and Bi's in Bi₂Se₃ by over half.", "The gradients are those of the magnetic state, whose order, uneven filling of the orbitals or slight distortion can give a site a gradient or an asymmetry that the structure's symmetry forbids.", "The remaining notes are on the crystal's structure and ground state.", "Without a U, the gap in r²SCAN+rVV10 of a compound with moments on an open d shell can be several times too narrow.", "r²SCAN+rVV10 can choose the wrong magnetic order, or give one to a crystal that really has none."], "structure": {"origin_choice": 2, "cell": {"a": 6.768, "b": 14.936, "c": 25.973}, "sites": [["Cs", "16g", 0.125, 0.125, 0.4403], ["Mn", "8a", 0.125, 0.125, 0.125], ["Sn", "8b", 0.125, 0.125, 0.625], ["Te", "32h", 0.1241, 0.2751, 0.9363]], "relaxed_in": "r²SCAN+rVV10", "starting_structure": "a measured one from the Crystallography Open Database"}, "values": {"sites": {"Sn": {"isomer_shift_mm_per_s": 1.75, "quadrupole_splitting_mm_per_s": 0.03, "Vzz_1e21_V_per_m2": -0.3, "asymmetry": 0.7, "Vzz_axis": "along b", "contact_hyperfine_field_T": null}}}, "ground_state": {"method": "r²SCAN+rVV10", "program": "dft", "energy_above_hull_meV_per_atom": 4, "magnetic_order": "antiferromagnetic"}, "notes_on_the_results": {"notes": ["At Sn the calculation gives a contact hyperfine field of size 1.2 T.", "By Löwdin's projections, Sn's valence shell holds 1.34 s and 2.35 p electrons, of which the p orbital along the axis of Vzz holds 0.78 electrons, and the two across it 0.79 each on average. These counts move charge from anions to cations, so they compare only between sites with like neighbours, and to about 0.03 electron. In our tests an imbalance of under 0.2 electron followed the gradient poorly. In a few test crystals an s electron was worth about +3.6 mm/s of shift, and a p electron −0.4."]}, "run_times": {"this_property": ["r²SCAN+rVV10 single point with electric field gradients (32 atoms, 48 k-points, spin-polarised): 2.5 min on 16 vCPUs (AMD EPYC).", "r²SCAN+rVV10 single point (32 atoms, 48 k-points, spin-polarised): 3.8 min on 16 vCPUs (AMD EPYC).", "Together these used 1.7 vCPU-hours."]}}